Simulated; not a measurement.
{"formula": "LiInNb3Cl9", "space_group": "P-1", "property": "elastic stiffness", "method": {"name": "r²SCAN, from the stresses under strains of about 1% with the atoms relaxed, at 0 K", "program": "dft", "known_error": "In our tests of r²SCAN on semiconductors and insulators without moments, the bulk modulus was typically 6% from the measured one (167 crystals), and the shear modulus 4%, mostly too high (57)."}, "notes": ["The constants are the independent ones, in Voigt's notation, with x along a and y in the plane of a and b.", "The first three moduli are a polycrystal's, as Hill's means of Reuss's and Voigt's bounds, and they give the sound speeds and the Debye temperature. The hydrostatic bulk modulus is a single crystal's, in the limit of zero pressure. The minimum conductivity is Cahill's estimate of what vibrations alone would carry in the same solid fully disordered, at high temperature, and isn't the crystal's.", "An elastically stable crystal can still have unstable vibrations."], "structure": {"cell": {"a": 9.288, "b": 9.338, "c": 9.357, "alpha": 119.19, "beta": 104.94, "gamma": 96.86}, "sites": [["Li", "2i", 0.1154, 0.0471, 0.1886], ["In", "2i", 0.1518, 0.7305, 0.5069], ["Nb", "2i", 0.3577, 0.2986, 0.9801], ["Nb", "2i", 0.3592, 0.4273, 0.752], ["Nb", "2i", 0.3673, 0.6554, 0.1079], ["Cl", "2i", 0.1688, 0.0363, 0.9458], ["Cl", "2i", 0.1662, 0.1733, 0.6809], ["Cl", "2i", 0.1679, 0.3343, 0.4369], ["Cl", "2i", 0.1763, 0.4443, 0.1016], ["Cl", "2i", 0.177, 0.5977, 0.8326], ["Cl", "2i", 0.1982, 0.8463, 0.2484], ["Cl", "2i", 0.488, 0.0792, 0.8495], ["Cl", "2i", 0.4908, 0.2341, 0.5814], ["Cl", "2i", 0.4987, 0.3484, 0.2692]], "relaxed_in": "r²SCAN", "starting_structure": "a calculated one from the Materials Project"}, "values": {"bulk_modulus_GPa": 21.7, "shear_modulus_GPa": 11.4, "young_modulus_GPa": 29.1, "poisson_ratio": 0.28, "elastically_stable": true, "elastic_constants_GPa": {"C11": 48.8, "C12": 12.6, "C13": 11.3, "C22": 35.3, "C23": 16.6, "C33": 34.1, "C44": 13.7, "C55": 11.8, "C66": 9.7, "C14": -0.5, "C15": 1.4, "C16": 5.9, "C24": -0.3, "C25": -1.1, "C26": -0.6, "C34": 2.8, "C35": 1.6, "C36": 2.1, "C45": 3.5, "C46": -1.5, "C56": 0.0}, "density_g_per_cm3": 3.65, "hydrostatic_bulk_modulus_GPa": 21.2, "bulk_modulus_bounds_GPa": [21.2, 22.1], "shear_modulus_bounds_GPa": [10.5, 12.2], "universal_anisotropy_index": 0.84, "bulk_over_shear_modulus": 1.91, "young_moduli_along_x_y_z_GPa": [39.7, 24.9, 24.4], "linear_compressibilities_along_x_y_z_per_TPa": [13.9, 14.1, 19.0], "longitudinal_sound_speed_km_per_s": 3.18, "transverse_sound_speed_km_per_s": 1.77, "mean_sound_speed_km_per_s": 1.97, "debye_temperature_K": 205, "minimum_lattice_thermal_conductivity_W_per_m_K": 0.46}, "ground_state": {"method": "r²SCAN", "program": "dft", "energy_above_hull_meV_per_atom": 0, "magnetic_order": "none"}, "notes_on_the_results": {"notes": ["The remaining notes are on the crystal's structure and ground state.", "At its size, the gap in r²SCAN is typically 20 to 40% too narrow, by our tests, and can be under half the real one."]}, "run_times": {"this_property": ["r²SCAN relaxation in a fixed cell for the elastic constants, 13 runs (28 atoms, 36 k-points): from 16 s (1 step) to 53 s (5 steps) on 16 vCPUs (AMD EPYC), summing to 7.8 min."]}}